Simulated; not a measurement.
{"formula": "LaBeH5", "space_group": "Imm2", "property": "optical response and colour of a metal", "method": {"name": "r²SCAN", "program": "dft", "known_error": "In our tests on 21 metals, its reflectance near 633 nm missed the measured one by 4 percentage points in the median, but by 19 to 28 in copper, TiN and AuAl₂, and in an earlier test by 38 in VN."}, "notes": ["The spectrum is that of independent particles, without local fields or spin–orbit coupling. The free electrons' damping isn't calculated, but taken as 0.1 eV. The transitions between bands are smeared by 0.1 eV, and their lifetimes, which would smooth peaks and dips, are left out.", "A reflectance is a flat surface's at normal incidence, and the colour is that of its mirror reflection in daylight. They and ε are means over polarisations. The film is free-standing and has that mean ε, and the sunlight is AM1.5G. The sphere is far smaller than the wavelength, and a value for a range is a mean over photon energy.", "r²SCAN misplaces the f levels of La, so the transitions from or to them are unreliable."], "caution": "Some of these results are doubtful; see the notes after them.", "structure": {"cell": {"a": 4.752, "b": 6.491, "c": 3.899}, "sites": [["La", "2a", 0, 0, 0], ["Be", "2b", 0, 0.5, 0.0511], ["H", "2b", 0, 0.5, 0.4287], ["H", "8e", 0.2345, 0.3411, 0.9909]], "relaxed_in": "r²SCAN", "starting_structure": "a calculated one from the Alexandria database"}, "values": {"unscreened_plasma_energy_of_free_electrons_eV": null, "polarisation_of_plasmon_and_onset": "none, as they are those of the mean ε", "lowest_plasmon_eV": null, "interband_onset_eV": 1.42, "reflectance_percent": {"450 nm": 24, "550 nm": 23, "633 nm": 22, "650 nm": 22}, "permittivity_at_633_nm": {"ε1": 7.4, "ε2": 1.9}, "interband_ε2": {"0.5 eV": 0.21, "0.75 eV": 0.29, "1 eV": 0.35, "1.25 eV": 0.44, "1.5 eV": 1.5, "2 eV": 1.9, "3 eV": 2.7, "5 eV": 7.3}, "colour_CIELAB": {"L*": 55, "a*": 0, "b*": -2, "C*": 2}, "sunlight_absorbed_by_an_opaque_piece_percent": 78, "daylight_through_a_10_nm_film_percent": 73, "width_of_hyperbolic_range_eV": 0.0, "absorption_of_a_small_sphere_in_water_um2_per_um3": {"400 to 700 nm": 4.3, "700 to 1350 nm": 1.3}, "mean_interband_ε2_from_800_to_2500_nm": 0.5}, "ground_state": {"method": "r²SCAN", "program": "dft", "energy_above_hull_meV_per_atom": 10, "magnetic_order": "none"}, "notes_on_the_results": {"notes": ["In this method it is a semimetal, whose few free carriers depend on how the Fermi level is smeared. Their plasma energy comes out about 1.1 eV (1.1 along a, 1.0 along b and 1.3 along c), which is too rough to count as a value, and the plasmon gets none either.", "Up to 8 eV, the mean ε₂ of the transitions between bands has a local peak of 11 at 4.3 eV. It first reaches 1 at 1.42 eV.", "The absorption of a small sphere of it in water has no strong, clear peak between 0.5 and 5 eV, but rises to 38 μm² per μm³ by 5 eV. The sphere's plasmon needs ε₁ near −3.5 and a small ε₂.", "From 6.18 eV to 7.00 eV, ε₁ is negative for one polarisation and positive for another, and that is the widest of several such stretches. But to count as hyperbolic it has to be larger in size than ε₂ in both, and no such range is 0.05 eV wide. Within that stretch it comes nearest at 6.56 eV, where ε is 1.7 + 6.7i along a, −0.50 + 4.9i along b and −0.32 + 5.2i along c."]}, "run_times": {"this_property": ["r²SCAN single point with independent-particle optics (7 atoms, 1,152 k-points, 576-point k-mesh for the optics, 45 bands, k·p interpolation between the k-points): 24 s on 4 vCPUs (AMD EPYC)."]}}